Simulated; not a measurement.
{"formula": "La2MoO6", "space_group": "I4_1/acd", "property": "phonon spectrum", "method": {"name": "harmonic phonons by finite displacements in r²SCAN", "program": "The DFT code for the forces and phonopy 4.13 for the interpolation, with our own scripts for the force constants and sums", "known_error": "In our tests of r²SCAN on insulators without moments, the highest optical frequency at Γ, without any longitudinal shift, was typically 1.3% from the measured one (91 crystals) and the entropy at 298 K 1.2% (62), with nine in ten within about 6 and 4%, but one soft polar mode was 30% too low."}, "notes": ["The force constants are from frozen waves at 4 distinct wavevectors, on a superlattice that is at least 11 Å across.", "The LO–TO splitting is from Born charges and ε∞ found by perturbation theory with r²SCAN.", "The sums over the modes are given whether or not the crystal survives to each temperature, and leave out anharmonicity and thermal expansion.", "An instability between the calculated wavevectors could be missed, as could a weak one to a uniform strain.", "The Debye temperature is that of a Debye spectrum with the same mean frequency, and can lie far from the usual one, which rests on the sound waves.", "The dispersion's lines are in the reciprocal axes of the conventional cell, and run from Γ up to the wave that doubles the primitive cell. A point with * is interpolated, which is least sure for the lowest branches, and can make a real mode imaginary. At ζ = 0 the longitudinal modes have their shift for that direction. Only the lowest and the highest modes are listed, and … stands for the rest.", "Wavevectors q are in the reciprocal axes of the conventional cell.", "The remaining notes are on the crystal's structure and ground state.", "In a wide-gap oxide of Ti, V, Nb, Ta, Mo or W, the gap in r²SCAN is typically 0 to 15% below the measured edge of absorption, by our tests."], "structure": {"origin_choice": 2, "cell": {"a": 5.8, "c": 32.116}, "sites": [["La", "16d", 0, 0.25, 0.0385], ["Mo", "8a", 0, 0.25, 0.375], ["O", "16e", 0.2439, 0, 0.25], ["O", "32g", 0.1667, 0.0816, 0.8398]], "relaxed_in": "r²SCAN", "starting_structure": "a calculated one from the Materials Project"}, "values": {"has_imaginary_modes": false, "highest_frequency_cm-1": 916, "optical_frequencies_at_gamma_cm-1": [51, 51, 62, 62, 77, 77, 78, 78, 87, 87, 105, 114, 114, 116, 116, 122, 122, 124, 127, 127, 130, 130, 130, 130, 133, 133, 134, 134, 141, 145, 145, 175, 186, 202, 202, 204, 204, 207, 224, 232, 232, 233, 233, 243, 243, 249, 256, 256, 261, 268, 268, 279, 279, 287, 287, 289, 292, 292, 296, 304, 305, 311, 311, 320, 332, 334, 334, 335, 335, 365, 365, 367, 367, 367, 367, 425, 425, 426, 426, 426, 426, 432, 433, 440, 533, 534, 534, 535, 536, 757, 757, 762, 762, 762, 762, 799, 799, 799, 799, 849, 870, 870, 886, 886, 916], "frequencies_at_zone_boundary_cm-1": {"q = (0, 0, 1)": [29, 29, 29, 29, 59, 59, 74, 74, 76, 76, 80, 80, 81, 81, 111, 111, 119, 119, 125, 125, 126, 126, 129, 129, 130, 130, 133, 133, 134, 134, 145, 145, 160, 160, 180, 180, 202, 202, 204, 204, 218, 218, 232, 232, 234, 234, 243, 243, 252, 252, 260, 260, 268, 268, 279, 279, 287, 287, 291, 291, 295, 295, 305, 305, 312, 312, 327, 327, 334, 334, 335, 335, 363, 363, 368, 368, 368, 368, 425, 425, 426, 426, 426, 426, 432, 432, 533, 533, 536, 536, 536, 536, 757, 757, 762, 762, 762, 762, 799, 799, 800, 800, 870, 870, 886, 886, 916, 916], "q = (1/2, 1/2, 0)": [49, 49, 50, 50, 87, 87, 88, 88, 97, 97, 98, 98, 102, 102, 102, 102, 104, 104, 104, 104, 110, 110, 114, 114, 123, 123, 126, 126, 151, 151, 152, 152, 185, 185, 185, 185, 190, 190, 191, 191, 197, 197, 197, 197, 257, 257, 257, 257, 300, 300, 302, 302, 308, 308, 317, 317, 320, 320, 321, 321, 324, 324, 339, 339, 341, 341, 350, 350, 355, 355, 356, 356, 365, 365, 367, 367, 380, 380, 382, 382, 427, 427, 428, 428, 468, 468, 469, 469, 471, 471, 472, 472, 780, 780, 780, 780, 784, 784, 785, 785, 820, 820, 820, 820, 882, 882, 882, 882], "q = (1/2, 0, 1/2)": [67, 67, 68, 68, 73, 73, 79, 79, 92, 92, 95, 95, 97, 97, 105, 105, 109, 109, 117, 117, 127, 127, 134, 134, 142, 142, 144, 144, 165, 165, 165, 165, 188, 188, 190, 190, 201, 201, 202, 202, 204, 204, 208, 208, 217, 217, 222, 222, 264, 264, 269, 269, 282, 282, 285, 285, 290, 290, 294, 294, 308, 308, 312, 312, 330, 330, 337, 337, 350, 350, 360, 360, 376, 376, 382, 382, 406, 406, 407, 407, 410, 410, 413, 413, 478, 478, 490, 490, 495, 495, 496, 496, 778, 778, 778, 778, 804, 804, 805, 805, 816, 816, 818, 818, 882, 882, 882, 882]}, "dispersion_cm-1": {"(ζ, 0, 0)": {"ζ = 0": [0, 0, 0, 51, 51, 62, 62, 77, 77, 78, 78, 87, 97, 105, 114, 114, 116, 117, 122, 122, 124, 127, 127, "…", 870, 870, 886, 886, 916], "ζ = 1/2*": [66, 66, 69, 69, 71, 74, 78, 81, 91, 91, 95, 96, 98, 100, 100, "…", 818, 882, 882, 882, 882], "ζ = 1": [29, 29, 29, 29, 59, 59, 74, 74, 75, 75, 80, 80, 81, 81, 111, 111, 119, 119, 125, 125, 126, 126, 129, 129, 130, 130, 133, 133, 134, 134, "…", 799, 799, 800, 800, 870, 870, 886, 886, 916, 916]}, "(ζ, ζ, 0)": {"ζ = 0": [0, 0, 0, 51, 51, 62, 62, 77, 77, 78, 78, 87, 97, 105, 114, 114, 116, 117, 122, 122, 124, 127, 127, "…", 870, 870, 886, 886, 916], "ζ = 1/4*": [50, 57, 61, 66, 68, 73, 78, 79, 83, 88, 96, 97, 101, 103, 103, "…", 848, 878, 879, 884, 886], "ζ = 1/2": [49, 49, 50, 50, 87, 87, 88, 88, 97, 97, 98, 98, 102, 102, 102, 102, 104, 104, 104, 104, 110, 110, 114, 114, 123, 123, 125, 125, 151, 151, "…", 784, 784, 785, 785, 820, 820, 820, 820, 882, 882, 882, 882]}, "(0, 0, ζ)": {"ζ = 0": [0, 0, 0, 51, 51, 62, 62, 77, 77, 78, 78, 87, 87, 105, 114, 114, 116, 116, 122, 122, 124, 127, 127, 130, 130, 130, 130, 133, "…", 870, 886, 886, 916, 916], "ζ = 1/2*": [15, 15, 30, 43, 43, 68, 68, 76, 76, 79, 79, 85, 85, 86, 112, 112, 118, 118, 123, 123, 127, 127, 129, 129, 130, 130, 133, "…", 870, 886, 886, 916, 916], "ζ = 1": [29, 29, 29, 29, 59, 59, 74, 74, 76, 76, 80, 80, 81, 81, 111, 111, 119, 119, 125, 125, 126, 126, 129, 129, 130, 130, 133, 133, 134, 134, "…", 799, 799, 800, 800, 870, 870, 886, 886, 916, 916]}}, "density_of_states": {"bin_width_cm-1": 50, "percent_of_modes": [1, 12, 14, 11, 6, 9, 12, 7, 6, 4, 2, 0, 0, 0, 0, 6, 5, 4, 0]}, "mean_frequency_cm-1": 333, "mean_frequency_by_element_cm-1": {"La": 140, "Mo": 277, "O": 406}, "debye_temperature_of_the_mean_frequency_K": 638, "widest_gap_cm-1": 221, "branch_groups": [{"branches": 92, "range_cm-1": [0, 536], "kinetic_energy_percent": {"O": 64, "La": 26, "Mo": 10}}, {"branches": 16, "range_cm-1": [757, 916], "kinetic_energy_percent": {"O": 84, "Mo": 16}}], "zero_point_energy_meV_per_atom": 61.8, "vibrational_free_energy_meV_per_atom": {"50 K": 62, "100 K": 59, "200 K": 48, "298 K": 28, "600 K": -69, "1000 K": -254}, "vibrational_entropy_J_per_K_mol_atoms": {"50 K": 2.0, "100 K": 6.6, "200 K": 15.6, "298 K": 22.9, "600 K": 38.0, "1000 K": 50.2}, "isochoric_heat_capacity_J_per_K_mol_atoms": {"50 K": 4.1, "100 K": 9.6, "200 K": 16.4, "298 K": 19.6, "600 K": 23.2, "1000 K": 24.3}, "isochoric_specific_heat_at_298_K_J_per_g_K": 0.376, "mean_on_site_force_constant_N_per_m": {"La": 196, "Mo": 884, "O": 203}, "rms_displacement_along_one_axis_at_298_K_Å": {"La": 0.07, "Mo": 0.088, "O": 0.101}, "rms_displacement_along_one_axis_at_0_K_Å": {"La": 0.032, "Mo": 0.038, "O": 0.061}, "rms_displacement_by_axis_at_298_K_Å": {"La": {"c": 0.072, "perpendicular to c": 0.069}, "Mo": {"c": 0.06, "perpendicular to c": 0.099}, "O": {"c": 0.099, "perpendicular to c": 0.102}}}, "ground_state": {"method": "r²SCAN", "program": "dft", "energy_above_hull_meV_per_atom": 0, "magnetic_order": "none"}, "notes_on_the_results": {"notes": ["The optical frequencies at Γ are without the shift of the longitudinal modes, which takes none above the highest.", "The zone's boundary is listed only where a wave doubles the cell. The softest mode there has 61% of its kinetic energy on La, 20% on O and 19% on Mo, and moves the atoms mostly perpendicular to c."]}, "run_times": {"this_property": ["r²SCAN single point, 67 runs: from 17 s (36 atoms, 72 k-points) to 2.1 min (72 atoms, 36 k-points) on 16 vCPUs, summing to 81 min.", "r²SCAN DFPT permittivity and Born charges with their ground state (36 atoms, 25 k-points, further k-points of its own for the field's response): 27 s on 16 vCPUs (AMD EPYC).", "phonopy, phonon spectrum and thermal properties from given force constants (36 atoms): 15 s on 4 vCPUs (Intel Xeon).", "phonopy, phonon density of states from given force constants (36 atoms): 3 s on 4 vCPUs (Intel Xeon).", "phonopy, phonon dispersion from given force constants (36 atoms): 2 s on 4 vCPUs (Intel Xeon).", "Together these used 22 vCPU-hours."]}}